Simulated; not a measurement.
{"fragment": "HCOOH", "formula": "CH2O2", "covered_by": "(CH3)3CN*, 5 in the cell, or 2.9 a nm²", "face": "Mo(110)", "about": "Part of a network of reactions for the thermal atomic layer deposition of Mo on itself. The slab was cut from the crystal at rev-vdW-DF2's lattice (a = 3.149 Å), and is 6.7 Å thick, with its lowest 50% of atoms held. In rev-vdW-DF2's tests of this slab with Cl, CO and an adatom, a finer k-mesh than the energies' moved an energy of adsorption by up to 0.03 eV (1.5%), a wider cell (where the site was the same) by 0.02 eV (0.8%), and more held layers by 0.02 eV (0.9%), where the percentages are of those energies' mean size. ", "method": "Plane-wave PAW DFT in our DFT code. rev-vdW-DF2 made the structures and vibrations, from starts that learned potentials proposed, and r²SCAN+rVV10, optB88-vdW and RPBE are single points on those structures. optB88-vdW is close kin to rev-vdW-DF2, so their agreement shows little. RPBE has no dispersion, so it binds large fragments too weakly, to the slab and to each other. A star marks what is adsorbed. Energies are electronic, with no zero-point energy unless they say so. PET-MAD ran with D3 dispersion. The slab is Mo100, with its lowest 50 atoms held, in a cell of 1.75 nm² by 25 Å, with a dipole correction. Its k-mesh is 2×2 shifted for structures and 3×3 for energies, which are extrapolated from a Gaussian smearing of 0.2 eV. Each energy had a search for lower electronic states. rev-vdW-DF2's also tested for a magnet, and the other methods have spin only where it found one. In a bond or a structure the slab's atoms are marked (s) and the layer's (l), and z is from the slab's highest atom under the layer alone. Atoms count as bonded within 1.22 times the sum of their covalent radii plus 0.1 Å, and hollows of different stacking aren't told apart. Wavenumbers are with the slab held still, so by the reduced mass the stretch of a bond to one of its atoms is too low, by up to about half where that atom is much the lighter. The layer is held still too, so the stretch of a heavy atom's bond to one of its light atoms can be several times too low. The layer's copies are spectators, and whatever the equation names is added to them. Every structure has that same count, which stay whole on the slab but are arranged anew, and its energy is taken against the layer alone, as its own search arranged it, which needn't be the lowest way. What is added can squeeze the spectators into the rest of a small cell, which can cost more than on a wide face at this coverage. Only a metal atom that is added, bare or in a complex, may bond to spectators, and not if one of its ligands is their like. Any other bond to one counts as another species, and so as another step. Whether such a layer would form, or last at a process's temperature, isn't tested here.", "the_layer_alone_in_rev-vdW-DF2": {"copies_by_their_bonds": {"N to 3 Mo": 5}}, "known_errors": ["Against 9 binding energies of H, O and small molecules on Ru, Rh and Ir, derived from measurements, the mean absolute error was 0.33 eV (29% of the mean size) in rev-vdW-DF2, 0.49 (43%) in r²SCAN+rVV10, 0.33 (29%) in optB88-vdW and 0.29 (25%) in RPBE. In rev-vdW-DF2, all of them were too strong. RPBE's error is mostly that of NH₃ and two alkanes, which it binds too weakly or not at all. In rev-vdW-DF2, 7 differences between them of over 0.2 eV (0.61 on average) were 25% off, and 100% had the right sign. So rev-vdW-DF2 missed our pass mark (0.2 eV and 25%, with differences under 50% off and 85% right in sign). Trends between faces are barely tested. No measured case had a halogen, a precursor or a large ligand, or was on Mo or a compound.", "That check is of clean faces. Among spectators only two values were checked, water's binding among O on Ru and CO's barrier to burning among O on Rh (with 0.44 of a layer, against the measured 0.5), and the mean absolute error was 0.18 eV (20% of the mean size) in rev-vdW-DF2, 0.33 (37%) in r²SCAN+rVV10, 0.18 (21%) in optB88-vdW and 0.27 (30%) in RPBE. These are too few for a pass.", "A lower arrangement may exist. A fragment that is no step's reactant has seldom had such a start.", "Of 161 random states and tops on covered faces, a search twice as long from another seed found one lower by over 0.1 eV for 29 (18%), by 1.12 eV at most, and only a higher one for 25. It found one for 1 of the 2 that had none.", "In 14 random cases with no spin in the narrower cells, VASP's r²SCAN+rVV10 gave the saddles' heights over their two ends within 0.008 eV of this program's on average (1.0% of their mean size), and 0.04 eV at worst."], "search": "The learned potential PET-MAD relaxed 73 starts, and then 32 changes to the lowest. Some were set aside, as a spectator rose out of contact with the slab (3 starts); it broke up (2 starts). Another learned potential relaxed the lowest again. DFT relaxed 4 of the proposed structures.", "reaction": "HCOOH(g) → HCOOH*", "its_energy_eV": {"covered": {"rev-vdW-DF2": -1.28, "r²SCAN+rVV10": -1.55, "optB88-vdW": -1.3, "RPBE": 0.13, "range": "1.68 eV, 158% of their mean size (0.27 eV without RPBE)", "signs": "differ, but only by RPBE's"}, "clean": {"rev-vdW-DF2": -1.69, "r²SCAN+rVV10": -1.93, "optB88-vdW": -1.72, "RPBE": -0.67}}, "rise_from_the_clean_face_eV": {"rev-vdW-DF2": 0.41, "r²SCAN+rVV10": 0.38, "optB88-vdW": 0.42, "RPBE": 0.8, "range": "0.42 eV, 84% of their mean size (0.04 eV without RPBE)", "signs": "agree"}, "in_rev-vdW-DF2": {"bonded": "O to 2 Mo; C to 3 Mo; O to 1 Mo", "bonded_on_the_clean_face": "O to 2 Mo; C to 1 Mo; O to 1 Mo", "bonds_to_the_slab_Å": {"O1–Mo(s)": [2.09, 2.29], "C2–Mo(s)": [2.41, 2.52, 2.59], "O4–Mo(s)": [2.23]}, "own_bonds_Å": {"O1–C2": 1.42, "C2–H3": 1.1, "C2–O4": 1.47, "O4–H5": 0.98}, "bader_charge_e": -1.05, "bader_charges_e": {"O1": -1.09, "C2": 0.51, "H3": 0.03, "O4": -1.06, "H5": 0.55}, "work_function_eV": {"the_layer_alone": 3.5, "with_it": 3.4}, "wavenumbers_cm-1": "140 156 218 306 350 421 523 590 784 842 1101 1178 1263 2936 3464", "to_the_nearest_spectators_Å": ["H5–H(l) 1.86", "H3–H(l) 1.92", "H3–H(l) 2.24"], "structure_Å": "O1 0.00 0.00 1.60; C2 0.65 -1.24 1.80; H3 1.27 -1.16 2.71; O4 -0.39 -2.24 2.11; H5 -1.11 -1.78 2.61; Mo(s) 1.21 0.35 -0.07; Mo(s) -1.53 0.36 -0.06; Mo(s) 2.04 -2.16 0.05; Mo(s) -0.70 -2.36 -0.10; H(l) -2.75 -0.92 2.70; H(l) 2.81 -1.76 3.68; H(l) 3.13 0.09 2.71"}, "notes": ["Some of the clean face's values are from a cell of another width."], "run_times": ["a search for a fragment's layers with the learned potential PET-MAD (226 atoms): 4,236 s on 16 vCPUs (AMD EPYC).", "anneals by molecular dynamics, and relaxations with a learned potential, and not DFT (170 atoms): 142 s on one shared H100.", "relaxations with a learned potential, and not DFT, 2 runs (170 to 175 atoms): 2 to 4 s each on one shared H100.", "rev-vdW-DF2 relaxation of a slab in our DFT code, 8 runs (170 to 175 atoms): 277 to 2,436 s each on 16 vCPUs (AMD EPYC, Intel Xeon).", "a run of our DFT code that needed more memory, 3 runs (170 to 175 atoms): 297 to 595 s each on 16 vCPUs (AMD EPYC, Intel Xeon).", "rev-vdW-DF2 single point on a slab in our DFT code, with a search for lower electronic states, 3 runs (170 to 175 atoms): 303 to 711 s each on 32 vCPUs (AMD EPYC, Intel Xeon).", "a search for a fragment's poses with the learned potential PET-MAD (105 atoms): 440 s on 16 vCPUs (AMD EPYC).", "a search for a fragment's poses among spectators with the learned potential PET-MAD (175 atoms): 1,880 s on 16 vCPUs (Intel Xeon).", "r²SCAN+rVV10 single point on a slab in our DFT code, with a search for lower electronic states, 2 runs (170 to 175 atoms): 345 to 993 s each on 16 vCPUs (AMD EPYC, Intel Xeon).", "optB88-vdW single point on a slab in our DFT code, with a search for lower electronic states, 2 runs (170 to 175 atoms): 108 to 194 s each on 16 vCPUs (AMD EPYC, Intel Xeon).", "RPBE single point on a slab in our DFT code, with a search for lower electronic states, 2 runs (170 to 175 atoms): 95 to 96 s each on 16 vCPUs (AMD EPYC).", "rev-vdW-DF2 single point on a slab in our DFT code, with a search for lower electronic states (170 atoms): 82 s on 16 vCPUs (AMD EPYC).", "rev-vdW-DF2 force constants of an adsorbate by finite differences in our DFT code (175 atoms): 1,359 s on 16 vCPUs (AMD EPYC)."]}